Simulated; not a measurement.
{"material": "amorphous SiO₂/largely crystalline HfO₂ with an oxide layer of 50% Na and 50% Nb", "family": "dipole layers between amorphous silica and largely crystalline hafnia", "design": {"dopant": "Na", "codopant": "Nb", "share": 50}, "added_cations_1e14_per_cm2": {"Na": 3.63, "Nb": 3.63}, "method": "Learned potentials made this structure. NEP89 quenched the two films, and PET-MAD relaxed them, and then, with every mass set to 25 u, melted the middle of the stack at 5000 K, held it at 3200 K for 4.5 ps, cooled it to 1400 K in 9 ps and then to 100 K, and relaxed it. r²SCAN at 500 eV (PAW, Γ point, dipole correction) then relaxed it for up to 12 steps, towards 0.12 eV/Å. Atoms tagged 0 stayed where the potentials put them, and those tagged 2 moved as one body. The undoped stacks' and crystalline oxides' values were calculated beforehand in the DFT code, with the same PAW files. A threshold shift is the vacuum step of a blank, which is the same stack with a layer of HfO₂, less this stack's.", "check_against_measurements": "This method missed its check: for six elements, differences between mean shifts were 0.32 V off, where 0.25 was allowed and predicting no change gives 0.44. That supports a large change's direction, and not its size. The other quantities are unchecked. No measured shift was compared for Na. No measured shift was compared for Nb.", "limits": "There is no silicon channel, gate metal or fixed charge, and the layer was put at the interface by hand. The potentials have no explicit long-range electrostatics. PET-MAD's energies favour large dipoles more than r²SCAN's do, so it probably exaggerates differences between layers. The slab's free faces can set its gap. The melt's height is fixed by an assumed volume for each oxide, which the added thickness mostly repeats.", "note": "This is one small glass. Its step scatters from glass to glass by 0.6 to 1.2 V, depending on the layer, so only the mean of many is a prediction. A state's shares are as the DFT code divides it among the atoms, and another division would give other shares.", "zero_of_the_shifts": "The blank only adds HfO₂ to HfO₂, which should shift nothing, yet its vacuum step lies 0.26 ± 0.05 V from that of the stack with no layer, for an unknown cause. So the zero of these shifts is unsure by about that much, and those from the blank were mostly more negative than the measured ones.", "threshold_shift_of_all_cells_V": {"mean": -1.181, "standard_error": 0.086, "cells": 126, "mean_from_the_stack_with_no_layer": -0.92}, "r2SCAN": {"vacuum_step_hafnia_less_silica_eV": -1.494, "slab_gap_eV": 3.33, "highest_filled_state_shares": {"Si": 0.05, "O": 0.93, "Hf": 0.0, "Nb": 0.0, "Na": 0.02}, "lowest_empty_state_shares": {"Si": 0.01, "O": 0.33, "Hf": 0.02, "Nb": 0.63, "Na": 0.01}, "threshold_shift_V": -0.132, "largest_force_left_eV_per_angstrom": 0.032, "dopants": {"Na": {"effective_coordination_number": 4.77, "oxygen_bond_angstrom": 2.368, "share_of_its_oxygens_on_Si": 0.44, "share_of_its_oxygens_on_Hf": 0.5}, "Nb": {"effective_coordination_number": 4.59, "oxygen_bond_angstrom": 1.921, "share_of_its_oxygens_on_Si": 0.29, "share_of_its_oxygens_on_Hf": 0.47}}, "Si_O_Si_bridges": 45, "oxygens_on_one_Si": 6, "O_O_bonds": 0}, "structure_from_the_learned_potentials": {"cell_angstrom": [10.5, 10.5, 29.0], "elements": "Si Si O O Si O O Si O Si Si Si O O O O Si Si O O O O Si O O O O O Si O Si O O O O O Si O Si O Si O O O O O O O O O Si O Si Si Si Si O Si O O O O O Si Si O O O O O O Si O O O O O O Hf O O O O O Hf O O Hf O Hf O O Hf O O O Hf Hf O Hf Hf O O Hf O O O O Hf Hf O Hf Hf Hf O O O O Hf O O O O O O O Hf O Hf Hf O O Hf O O O O Hf Hf Hf O Hf O O Nb Na O O O O O Na O Nb Nb Nb O Na O O Na O O O", "tags": "10011110111001011101001010100101101010011100011111101000111000010011101011221221211222222111112112122221121222212121111222111111212221212121112211111111111111111111", "positions_angstrom": [[6.754, 6.05, 12.961], [10.06, 7.42, 6.284], [2.42, 7.739, 7.423], [3.659, 8.134, 9.736], [0.221, 0.023, 13.692], [0.586, 3.453, 9.422], [6.14, 5.77, 9.874], [6.4, 3.985, 6.831], [5.27, 0.082, 10.527], [2.467, 2.233, 12.963], [8.067, 2.339, 11.482], [7.18, 6.887, 5.978], [9.618, 8.591, 7.336], [3.801, 1.386, 12.403], [2.889, 2.609, 8.347], [0.539, 9.453, 9.727], [0.42, 3.546, 11.035], [7.412, 4.774, 9.553], [6.654, 5.325, 5.888], [0.118, 5.086, 11.491], [2.307, 5.9, 5.627], [6.117, 7.909, 5.247], [4.932, 5.361, 10.893], [0.992, 3.598, 6.821], [4.144, 4.226, 10.028], [8.722, 7.001, 5.418], [9.663, 7.618, 11.098], [6.251, 1.048, 8.394], [8.091, 9.01, 7.701], [5.729, 4.934, 12.268], [3.432, 8.661, 8.273], [2.453, 0.49, 10.532], [1.277, 1.242, 13.513], [0.709, 1.144, 8.268], [7.365, 3.519, 10.585], [4.889, 4.062, 7.4], [9.348, 6.052, 11.206], [2.571, 5.163, 8.101], [4.986, 8.916, 5.872], [1.662, 7.809, 11.494], [1.567, 0.092, 9.209], [0.012, 9.784, 12.276], [0.806, 8.001, 5.38], [0.138, 6.085, 7.045], [6.625, 2.439, 6.25], [7.459, 2.163, 12.968], [7.75, 0.98, 10.663], [8.234, 5.813, 12.361], [9.672, 2.612, 11.511], [8.756, 5.618, 9.767], [3.246, 7.876, 11.266], [2.778, 10.134, 8.266], [0.347, 8.693, 11.155], [1.266, 2.675, 8.156], [3.678, 4.028, 8.467], [6.469, 0.862, 6.77], [3.874, 6.422, 11.497], [3.858, 0.17, 11.333], [6.692, 6.105, 14.565], [7.447, 4.266, 8.03], [7.717, 10.283, 6.714], [4.834, 8.659, 7.479], [3.55, 8.438, 5.186], [6.692, 0.227, 9.721], [1.484, 5.181, 6.875], [7.299, 7.582, 7.464], [1.784, 3.064, 11.734], [7.565, 9.444, 9.188], [9.351, 0.49, 14.365], [5.354, 0.035, 5.845], [3.739, 9.205, 12.073], [2.321, 7.546, 5.808], [5.54, 9.746, 18.145], [7.947, 2.799, 18.188], [3.7, 4.372, 23.763], [6.146, 7.867, 23.811], [7.897, 0.88, 20.043], [6.465, 6.115, 21.999], [7.582, 0.867, 22.279], [2.636, 7.924, 20.169], [3.745, 6.112, 21.803], [0.296, 9.592, 18.073], [2.8, 9.56, 18.079], [8.999, 9.614, 21.802], [7.583, 4.366, 22.285], [8.953, 7.867, 23.76], [3.699, 0.868, 23.754], [2.334, 7.864, 22.28], [6.141, 0.862, 23.804], [1.346, 4.35, 18.501], [2.631, 6.156, 18.399], [0.233, 2.647, 18.027], [9.341, 9.632, 19.718], [0.149, 6.133, 18.169], [8.947, 0.869, 23.755], [2.128, 7.638, 16.519], [1.331, 7.843, 18.578], [10.247, 6.114, 23.388], [10.368, 7.868, 19.984], [2.334, 4.366, 22.285], [4.999, 9.613, 23.382], [6.464, 2.617, 21.996], [1.219, 9.615, 22.001], [6.617, 4.313, 18.464], [5.205, 4.375, 19.928], [6.144, 4.362, 23.814], [2.175, 4.621, 16.413], [8.993, 2.62, 21.802], [4.996, 6.113, 23.39], [2.331, 0.867, 22.283], [3.744, 2.623, 21.804], [9.178, 6.124, 19.663], [7.586, 7.864, 22.284], [4.093, 2.568, 19.701], [1.215, 6.114, 21.993], [10.427, 0.894, 19.854], [7.84, 4.397, 20.149], [7.858, 7.866, 20.131], [9.297, 2.632, 19.66], [8.951, 4.372, 23.76], [3.747, 9.612, 21.798], [1.214, 2.615, 21.993], [2.652, 0.799, 20.089], [5.145, 7.714, 19.578], [2.611, 4.365, 20.16], [10.364, 4.362, 19.924], [1.44, 0.937, 18.419], [8.089, 9.519, 18.176], [10.246, 9.614, 23.39], [4.047, 6.043, 19.784], [0.896, 7.863, 23.81], [0.89, 0.867, 23.812], [4.996, 2.615, 23.389], [5.451, 2.588, 18.045], [0.894, 4.363, 23.811], [5.186, 0.887, 19.935], [3.703, 7.866, 23.753], [4.115, 9.643, 19.648], [10.245, 2.616, 23.387], [6.734, 8.03, 18.295], [4.057, 9.307, 15.143], [6.738, 0.926, 18.302], [6.47, 9.614, 21.991], [8.993, 6.117, 21.802], [7.173, 0.9, 14.577], [9.312, 9.724, 16.264], [6.117, 7.535, 12.72], [2.716, 2.645, 18.265], [5.651, 1.732, 14.919], [4.119, 6.678, 14.916], [7.653, 6.099, 18.206], [3.878, 2.372, 16.137], [4.904, 5.538, 17.561], [3.363, 6.014, 16.473], [5.708, 7.94, 14.62], [2.463, 9.515, 15.944], [6.602, 9.65, 14.197], [5.178, 3.097, 13.322], [2.978, 3.118, 14.151], [0.993, 9.439, 14.704], [1.015, 2.802, 15.389], [2.028, 0.805, 16.39], [6.446, 7.935, 16.3], [7.574, 0.815, 16.416]]}, "structure_after_r2SCAN": {"cell_angstrom": [10.5, 10.5, 29.0], "elements": "Si Si O O Si O O Si O Si Si Si O O O O Si Si O O O O Si O O O O O Si O Si O O O O O Si O Si O Si O O O O O O O O O Si O Si Si Si Si O Si O O O O O Si Si O O O O O O Si O O O O O O Hf O O O O O Hf O O Hf O Hf O O Hf O O O Hf Hf O Hf Hf O O Hf O O O O Hf Hf O Hf Hf Hf O O O O Hf O O O O O O O Hf O Hf Hf O O Hf O O O O Hf Hf Hf O Hf O O Nb Na O O O O O Na O Nb Nb Nb O Na O O Na O O O", "tags": "10011110111001011101001010100101101010011100011111101000111000010011101011221221211222222111112112122221121222212121111222111111212221212121112211111111111111111111", "positions_angstrom": [[6.824, 6.084, 12.977], [10.06, 7.42, 6.284], [2.42, 7.739, 7.423], [3.674, 8.132, 9.73], [0.403, 0.057, 13.747], [0.623, 3.469, 9.424], [6.187, 5.768, 9.894], [6.4, 3.985, 6.831], [5.298, 0.09, 10.526], [2.568, 2.305, 12.963], [8.15, 2.347, 11.469], [7.18, 6.887, 5.978], [9.618, 8.591, 7.336], [3.864, 1.427, 12.372], [2.889, 2.609, 8.347], [0.566, 9.47, 9.774], [0.48, 3.568, 11.036], [7.46, 4.79, 9.551], [6.654, 5.325, 5.888], [0.151, 5.105, 11.464], [2.307, 5.9, 5.627], [6.117, 7.909, 5.247], [4.979, 5.366, 10.91], [0.992, 3.598, 6.821], [4.17, 4.25, 10.025], [8.722, 7.001, 5.418], [9.7, 7.647, 11.149], [6.251, 1.048, 8.394], [8.091, 9.01, 7.701], [5.777, 4.968, 12.304], [3.432, 8.661, 8.273], [2.48, 0.53, 10.518], [1.404, 1.307, 13.533], [0.709, 1.144, 8.268], [7.449, 3.545, 10.598], [4.889, 4.062, 7.4], [9.385, 6.075, 11.186], [2.571, 5.163, 8.101], [4.986, 8.916, 5.872], [1.709, 7.776, 11.495], [1.577, 0.104, 9.217], [0.172, 9.769, 12.359], [0.806, 8.001, 5.38], [0.138, 6.085, 7.045], [6.625, 2.439, 6.25], [7.591, 2.186, 12.972], [7.779, 1.002, 10.648], [8.278, 5.81, 12.335], [9.755, 2.597, 11.488], [8.795, 5.662, 9.738], [3.29, 7.886, 11.267], [2.778, 10.134, 8.266], [0.41, 8.693, 11.199], [1.266, 2.675, 8.156], [3.678, 4.028, 8.467], [6.469, 0.862, 6.77], [3.951, 6.452, 11.517], [3.881, 0.197, 11.317], [6.886, 6.15, 14.584], [7.447, 4.266, 8.03], [7.717, 10.283, 6.714], [4.834, 8.659, 7.479], [3.55, 8.438, 5.186], [6.713, 0.238, 9.72], [1.484, 5.181, 6.875], [7.299, 7.582, 7.464], [1.849, 3.124, 11.748], [7.573, 9.447, 9.188], [9.526, 0.524, 14.401], [5.354, 0.035, 5.845], [3.751, 9.236, 12.058], [2.321, 7.546, 5.808], [5.895, 9.871, 18.222], [8.313, 2.916, 18.269], [4.129, 4.507, 23.846], [6.574, 8.001, 23.894], [8.288, 1.009, 20.126], [6.894, 6.249, 22.082], [8.011, 1.002, 22.362], [3.037, 8.075, 20.251], [4.173, 6.246, 21.886], [0.644, 9.721, 18.153], [3.152, 9.684, 18.148], [9.428, 9.749, 21.885], [8.012, 4.5, 22.368], [9.382, 8.002, 23.843], [4.128, 1.002, 23.837], [2.762, 7.998, 22.364], [6.569, 0.997, 23.887], [1.716, 4.471, 18.608], [2.972, 6.294, 18.512], [0.592, 2.778, 18.115], [9.708, 9.766, 19.787], [0.508, 6.258, 18.269], [9.376, 1.004, 23.838], [2.425, 7.756, 16.616], [1.696, 7.983, 18.685], [10.676, 6.249, 23.471], [10.753, 8.007, 20.084], [2.763, 4.501, 22.368], [5.427, 9.747, 23.465], [6.893, 2.752, 22.08], [1.648, 9.75, 22.084], [6.995, 4.446, 18.55], [5.614, 4.508, 20.032], [6.573, 4.496, 23.897], [2.527, 4.712, 16.519], [9.421, 2.755, 21.886], [5.425, 6.248, 23.473], [2.759, 1.001, 22.366], [4.172, 2.757, 21.887], [9.558, 6.257, 19.744], [8.014, 7.999, 22.367], [4.48, 2.708, 19.774], [1.644, 6.249, 22.076], [10.816, 1.023, 19.942], [8.246, 4.52, 20.224], [8.251, 8.008, 20.202], [9.676, 2.759, 19.737], [9.38, 4.507, 23.843], [4.176, 9.747, 21.881], [1.642, 2.75, 22.076], [3.047, 0.922, 20.171], [5.533, 7.846, 19.664], [3.025, 4.488, 20.237], [10.76, 4.487, 20.027], [1.812, 1.061, 18.51], [8.44, 9.66, 18.244], [10.675, 9.749, 23.473], [4.444, 6.17, 19.851], [1.324, 7.997, 23.893], [1.318, 1.001, 23.895], [5.424, 2.75, 23.472], [5.809, 2.734, 18.12], [1.323, 4.497, 23.894], [5.572, 1.024, 20.002], [4.132, 8.0, 23.836], [4.484, 9.768, 19.719], [10.674, 2.75, 23.47], [7.096, 8.161, 18.364], [4.312, 9.371, 15.185], [7.085, 1.061, 18.388], [6.898, 9.748, 22.074], [9.422, 6.252, 21.885], [7.38, 0.958, 14.625], [9.597, 9.839, 16.331], [6.213, 7.587, 12.774], [3.077, 2.759, 18.356], [5.832, 1.749, 14.952], [4.38, 6.752, 15.022], [8.023, 6.229, 18.298], [4.138, 2.557, 16.178], [5.235, 5.677, 17.69], [3.671, 6.132, 16.59], [5.963, 8.014, 14.697], [2.727, 9.616, 16.002], [6.872, 9.684, 14.254], [5.326, 3.032, 13.274], [3.131, 3.182, 14.135], [1.216, 9.549, 14.799], [1.271, 2.892, 15.508], [2.339, 0.914, 16.459], [6.729, 7.992, 16.379], [7.814, 0.948, 16.458]]}, "run_times": ["melt and quench of 2 cells with the learned potential PET-MAD, 64 runs (164 atoms): 2,143 to 8,063 s each on 4 vCPUs (AMD EPYC, Intel Xeon).", "r²SCAN relaxation, 127 runs (164 atoms): 98 to 1,112 s each on 16 vCPUs (AMD EPYC, Intel Xeon).", "HSE06 single point, 3 runs (164 atoms): 463 to 929 s each on 16 vCPUs (AMD EPYC, Intel Xeon)."]}